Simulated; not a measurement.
{"formula": "C21H12ClN3O", "space_group": "P-1", "property": "relaxed structure and formation energy", "method": {"name": "r²SCAN+rVV10", "program": "dft", "known_error": "On molecular and organic crystals with hydrogen in our tests, none with a Hubbard U, it put 14 formation energies 0.1 eV per atom below their measured enthalpies, and made volumes 5% too small, on average. Its competing phases and elements may have used any of our builds. Put on one zero, their energies agreed within 0.13 meV per atom in nine of ten, but about one magnetic run in fifty ended in another state."}, "notes": ["The hull is built from a list of measured and predicted phases of these elements, in the same method. Most of those were relaxed by a learned potential and then loosely by DFT, which in a few left the potential's cell as it was.", "The formation energy leaves out zero-point energy, which matters with so much hydrogen.", "The cohesive energy is relative to free atoms, and not to free molecules.", "An organic compound can lie far above the hull and still keep, since its bonds change only over high barriers.", "The groups are judged by their atoms' distances, and leave out bonds to metals.", "A label such as C1 counts that element's sites, in the structure's order.", "The formation energy is relative to graphite, H₂ molecules, O₂ molecules, N₂ molecules and Cl₂ molecules.", "Our list of phases has no other structure of this formula, so none was compared.", "In a crystal of molecules, the gap in r²SCAN+rVV10 was typically 35 to 45% narrower than by G₀W₀ in our tests."], "values": {"formation_energy_eV_per_atom": 0.052, "energy_above_hull_meV_per_atom": 326, "cohesive_energy_eV_per_atom": 5.43, "band_gap_eV": 2.34, "gap_is_direct": false, "least_direct_gap_eV": 2.37, "density_g_per_cm3": 1.42, "volume_Å3_per_atom": 11.01, "magnetic_order": "none", "covalent_groups_of_non_metals_per_formula_unit": {"C21H12ClN3O": 1}, "dimensions_of_bonding": 0, "is_polar": false, "nearest_neighbours_Å": {"C–H": 1.08, "C–N": 1.16, "C–O": 1.36, "C–C": 1.38, "C–Cl": 1.74}, "neighbours": {"C1, C4 and C13": "3 C at 1.39 to 1.45 Å", "C2 and C7": "1 N at 1.16 Å and 1 C at 1.42 Å (N–C–C 177 to 178°)", "C3, C5, C6, C9, C15, C16, C17, C18, C19, C20 and C21": "1 H at 1.08 Å and 2 C at 1.38 to 1.40 Å (C–C–C 119 to 121°)", "C8 and C14": "1 O at 1.36 to 1.39 Å and 2 C at 1.39 to 1.40 Å", "C10": "2 C at 1.39 Å (121° apart) and 1 Cl at 1.74 Å", "C11": "1 H at 1.09 Å, 1 N at 1.28 Å and 1 C at 1.45 Å (N–C–C 122°)", "C12": "1 N at 1.40 Å and 2 C at 1.40 Å", "H1, H2, H3, H4, H5, H6, H7, H8, H9, H10, H11 and H12": "1 C at 1.08 to 1.09 Å", "O": "2 C at 1.36 and 1.39 Å (122° apart)", "N1 and N2": "1 C at 1.16 Å", "N3": "2 C at 1.28 and 1.40 Å (118° apart)", "Cl": "1 C at 1.74 Å"}, "lowest_mixture_of_other_formulas": [{"formula": "C", "share_of_atoms": 0.553}, {"formula": "NH3·H2O", "space_group": "Pbca", "share_of_atoms": 0.184, "formation_energy_eV_per_atom": -0.675}, {"formula": "NH4Cl", "space_group": "P-43m", "share_of_atoms": 0.158, "formation_energy_eV_per_atom": -0.706, "structure_is_from": "the Materials Project"}, {"formula": "NH3", "space_group": "P2_13", "share_of_atoms": 0.105, "formation_energy_eV_per_atom": -0.365, "structure_is_from": "the Materials Project"}], "energy_above_that_mixture_meV_per_atom": 326}, "structure": {"cell": {"a": 8.727, "b": 10.27, "c": 11.01, "alpha": 99.61, "beta": 97.18, "gamma": 117.79}, "sites": [["C", "2i", 0.0104, 0.2932, 0.4887], ["C", "2i", 0.0127, 0.3606, 0.2866], ["C", "2i", 0.0672, 0.7415, 0.4098], ["C", "2i", 0.0722, 0.676, 0.6126], ["C", "2i", 0.1564, 0.2386, 0.8756], ["C", "2i", 0.1717, 0.3786, 0.9249], ["C", "2i", 0.1746, 0.2972, 0.4851], ["C", "2i", 0.2295, 0.7463, 0.41], ["C", "2i", 0.2339, 0.6802, 0.6099], ["C", "2i", 0.2714, 0.2311, 0.8017], ["C", "2i", 0.2927, 0.6841, 0.058], ["C", "2i", 0.3018, 0.5115, 0.9015], ["C", "2i", 0.2958, 0.825, 0.111], ["C", "2i", 0.2956, 0.8653, 0.2392], ["C", "2i", 0.2966, 0.9231, 0.0363], ["C", "2i", 0.2946, 0.9975, 0.2913], ["C", "2i", 0.2955, 0.0552, 0.0872], ["C", "2i", 0.2931, 0.0915, 0.2145], ["C", "2i", 0.3115, 0.7141, 0.5088], ["C", "2i", 0.4021, 0.3611, 0.7773], ["C", "2i", 0.4155, 0.5004, 0.8265], ["H", "2i", 0.0014, 0.7633, 0.3322], ["H", "2i", 0.0539, 0.136, 0.8926], ["H", "2i", 0.0812, 0.3844, 0.9814], ["H", "2i", 0.2666, 0.6043, 0.1174], ["H", "2i", 0.2982, 0.658, 0.6882], ["H", "2i", 0.2975, 0.8921, 0.9376], ["H", "2i", 0.2961, 0.0279, 0.3908], ["H", "2i", 0.2904, 0.1937, 0.2554], ["H", "2i", 0.2978, 0.1305, 0.0287], ["H", "2i", 0.4359, 0.7158, 0.5054], ["H", "2i", 0.4901, 0.3531, 0.7193], ["H", "2i", 0.5174, 0.6028, 0.8088], ["O", "2i", 0.3128, 0.7743, 0.3134], ["N", "2i", 0.0889, 0.392, 0.2077], ["N", "2i", 0.3075, 0.3004, 0.479], ["N", "2i", 0.319, 0.6541, 0.9471], ["Cl", "2i", 0.2467, 0.0543, 0.7347]], "relaxed_in": "r²SCAN+rVV10", "before_relaxation": {"source": "a measured one from the Crystallography Open Database", "space_group": "P-1", "cell": {"a": 8.834, "b": 10.23, "c": 11.24, "alpha": 99.05, "beta": 95.09, "gamma": 115.58}, "sites": [["C", "2i", 0.0079, 0.2937, 0.4893], ["C", "2i", 0.009, 0.3483, 0.2857], ["C", "2i", 0.0674, 0.7345, 0.4093], ["C", "2i", 0.0734, 0.6814, 0.611], ["C", "2i", 0.1533, 0.237, 0.872], ["C", "2i", 0.1674, 0.3743, 0.9237], ["C", "2i", 0.1716, 0.2967, 0.4848], ["C", "2i", 0.2258, 0.7386, 0.4078], ["C", "2i", 0.2309, 0.6847, 0.6067], ["C", "2i", 0.2667, 0.2296, 0.7988], ["C", "2i", 0.2871, 0.6733, 0.059], ["C", "2i", 0.2936, 0.5024, 0.9022], ["C", "2i", 0.2943, 0.8166, 0.1131], ["C", "2i", 0.296, 0.8559, 0.2377], ["C", "2i", 0.2992, 0.9177, 0.042], ["C", "2i", 0.3002, 0.9891, 0.2896], ["C", "2i", 0.3028, 0.0504, 0.093], ["C", "2i", 0.3026, 0.0855, 0.2164], ["C", "2i", 0.3068, 0.7131, 0.506], ["C", "2i", 0.393, 0.3551, 0.7755], ["C", "2i", 0.4056, 0.4914, 0.8268], ["H", "2i", 0.0126, 0.7505, 0.3427], ["H", "2i", 0.0681, 0.1508, 0.8866], ["H", "2i", 0.0911, 0.3806, 0.9735], ["H", "2i", 0.2555, 0.6015, 0.1112], ["H", "2i", 0.2859, 0.6676, 0.6725], ["H", "2i", 0.2997, 0.8949, 0.9587], ["H", "2i", 0.3015, 0.0135, 0.3731], ["H", "2i", 0.3041, 0.1751, 0.2505], ["H", "2i", 0.3056, 0.1166, 0.0442], ["H", "2i", 0.4129, 0.7153, 0.5039], ["H", "2i", 0.4691, 0.3481, 0.7258], ["H", "2i", 0.49, 0.5771, 0.8108], ["O", "2i", 0.3058, 0.7587, 0.3088], ["N", "2i", 0.0785, 0.3728, 0.2058], ["N", "2i", 0.2999, 0.2993, 0.4782], ["N", "2i", 0.3115, 0.646, 0.9502], ["Cl", "2i", 0.2466, 0.0564, 0.7307]]}}, "measured": ["Measured at an unlisted temperature: a = 8.834 Å, b = 10.230 Å, c = 11.240 Å, α = 99.05°, β = 95.09° and γ = 115.58° (Acta Crystallographica E, 2009; COD 2221795). The relaxed volume is 6.0% smaller. In the measured cell, the relaxed fractional coordinates put every atom but H within 0.18 Å of its measured place, and every H within 0.28 Å. A measured place of H is often rough, above all where it was found with X-rays, which hardly see H and put it too near the atom that it is bonded to. One C atom's nearest N in the measured crystal lies at 1.13 Å, and in the relaxed one those two lie 1.16 Å apart. Either the calculation or the measurement may be at fault, since published coordinates are often much less sure than the cell."], "notes_on_the_results": {"notes": ["DFT reaches this structure both by itself and after a learned potential has taken the relaxation's first steps. No distortion of lower symmetry was looked for, except any that an order of spins or orbitals brings, so the crystal may be unstable against one.", "Its volume ends 6% smaller than in the measured structure from which it began. The calculation leaves out thermal and zero-point expansion.", "The strongest bonds, judged by their lengths, form separate C₂₁H₁₂ON₃Cl groups, and the shortest contact between those is H–H at 2.28 Å. Between atoms other than H it is C–N at 3.16 Å.", "No moments survive from a start with parallel spins.", "The band gap is indirect, from the zone-boundary point k = (0, 0.5, −0.5) to a point near k = (0.53, −0.2, 0.31). The least direct gap lies at the zone-boundary point k = (0, 0.5, −0.5). Here k is in the reciprocal axes of the conventional cell."]}, "run_times": {"relaxation_and_ground_state": ["The learned potential PET-MAD, first guess at the structure, which DFT may not use (76 atoms): 44 s on 4 vCPUs (Intel Xeon).", "r²SCAN+rVV10 single point, 2 runs (76 atoms, spin-polarised): 39 s (18 k-points) and 45 s (12 k-points) on 16 vCPUs (Intel Xeon).", "r²SCAN+rVV10 relaxation, 5 runs (76 atoms): from 14 s (8 k-points, 2 steps) to 53 s (8 k-points, 15 steps) on 16 vCPUs (Intel Xeon), summing to 3.1 min.", "r²SCAN+rVV10 single point with band energies, 2 runs (76 atoms, 18 k-points): 40 s (bands at 52 k-points) and 91 s (bands at 95 k-points) on 16 vCPUs (Intel Xeon).", "Together these used 1.8 vCPU-hours."]}}